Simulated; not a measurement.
{"formula": "Ba7H12Cl2", "space_group": "P-6", "property": "relaxed structure and formation energy", "method": {"name": "r²SCAN", "program": "dft", "known_error": "On compounds other than oxides and halides in our tests, it missed measured formation enthalpies by 0.06 eV per atom and volumes by 1.6% on average. Its competing phases and elements may have used any of our builds. Put on one zero, their energies agreed within 0.13 meV per atom in nine of ten, but about one magnetic run in fifty ended in another state."}, "notes": ["A learned potential took the relaxation's first steps, and DFT finished it. No distortion of lower symmetry was looked for, except any that an order of spins or orbitals brings, so the crystal may be unstable against one.", "The hull is built from a list of measured and predicted phases of these elements, in the same method. Most of those were relaxed by a learned potential and then loosely by DFT, which in a few left the potential's cell as it was.", "The formation energy leaves out zero-point energy, which matters with so much hydrogen.", "A label such as Ba1 counts that element's sites, in the structure's order.", "The formation energy is relative to bcc Ba, H₂ molecules and Cl₂ molecules.", "Our list of phases has no other structure of this formula, so none was compared.", "The gap in r²SCAN is typically 20 to 30% too narrow, by our tests."], "structure": {"cell": {"a": 10.667, "c": 4.224}, "sites": [["Ba", "1a", 0, 0, 0], ["Ba", "3j", 0.4125, 0.11, 0], ["Ba", "3k", 0.1191, 0.7166, 0.5], ["H", "3j", 0.12, 0.277, 0], ["H", "3j", 0.4256, 0.3667, 0], ["H", "3k", 0.049, 0.4389, 0.5], ["H", "3k", 0.2165, 0.1105, 0.5], ["Cl", "1c", "1/3", "2/3", 0], ["Cl", "1f", "2/3", "1/3", 0.5]], "relaxed_in": "r²SCAN", "before_relaxation": {"source": "a calculated one from the Alexandria database", "space_group": "P-6", "cell": {"a": 10.695, "c": 4.237}, "sites": [["Ba", "1a", 0, 0, 0], ["Ba", "3j", 0.4124, 0.1096, 0], ["Ba", "3k", 0.1183, 0.7164, 0.5], ["H", "3j", 0.1202, 0.2767, 0], ["H", "3j", 0.4254, 0.3661, 0], ["H", "3k", 0.0493, 0.4386, 0.5], ["H", "3k", 0.2162, 0.1099, 0.5], ["Cl", "1c", "1/3", "2/3", 0], ["Cl", "1f", "2/3", "1/3", 0.5]]}}, "values": {"formation_energy_eV_per_atom": -0.993, "energy_above_hull_meV_per_atom": 0, "cohesive_energy_eV_per_atom": 3.13, "band_gap_eV": 3.82, "gap_is_direct": true, "least_direct_gap_eV": 3.82, "density_g_per_cm3": 4.17, "volume_Å3_per_atom": 19.82, "magnetic_order": "none", "dimensions_of_bonding": 3, "is_polar": false, "nearest_neighbours_Å": {"Ba–H": 2.57, "Ba–Cl": 3.32}, "neighbours": {"Ba1": "9 H (3 at 2.57 and 6 at 2.91 Å) [BaH₉ tricapped trigonal prism]", "Ba2": "7 H at 2.60 to 2.97 Å and 2 Cl at 3.32 Å (Cl–Ba–Cl 79°)", "Ba3": "7 H at 2.64 to 2.83 Å and 2 Cl at 3.34 Å (Cl–Ba–Cl 78°)", "H1": "4 Ba (1 at 2.57, 1 at 2.60 and 2 at 2.64 Å)", "H2": "4 Ba (2 at 2.67 and 2 at 2.74 Å)", "H3": "4 Ba (2 at 2.64, 1 at 2.67 and 1 at 2.72 Å)", "H4": "5 Ba (1 at 2.83, 2 at 2.91 and 2 at 2.97 Å)", "Cl1 and Cl2": "6 Ba at 3.32 to 3.34 Å"}, "shortest_distances_of_other_pairs_Å": {"Ba–Ba": 3.95}, "lowest_mixture_of_other_formulas": [{"formula": "Ba2H3Cl", "space_group": "P-3m1", "share_of_atoms": 0.571, "formation_energy_eV_per_atom": -1.249, "structure_is_by_analogy": true}, {"formula": "BaH2", "space_group": "Pnma", "share_of_atoms": 0.429, "formation_energy_eV_per_atom": -0.637, "structure_is_from": "the Materials Project"}], "energy_above_that_mixture_meV_per_atom": -6}, "notes_on_the_results": {"notes": ["Through its 9 H, Ba1 shares faces with 5 Ba, edges with 6 Ba, and corners with 6 Ba. Through its 7 H and 2 Cl, Ba2 shares faces with 5 Ba, edges with 6 Ba, and corners with 6 Ba. Through its 7 H and 2 Cl, Ba3 shares faces with 4 Ba, edges with 8 Ba, and corners with 4 Ba.", "The relaxed crystal is itself among the listed phases, one built by analogy with a form of Sr₇H₁₂Cl₂.", "No moments survive from a start with parallel spins.", "The band gap is direct, at M."]}, "run_times": {"relaxation_and_ground_state": ["The learned potential PET-MAD, first guess at the structure, which DFT may not use (21 atoms): 12 s on 4 vCPUs (Intel Xeon).", "r²SCAN single point (21 atoms, 54 k-points, spin-polarised): 13 s on 4 vCPUs (AMD EPYC).", "r²SCAN single point (21 atoms, 144 k-points): 5 s on 16 vCPUs (AMD EPYC).", "r²SCAN relaxation (21 atoms, 54 k-points, 5 steps): 19 s on 16 vCPUs (Intel Xeon).", "r²SCAN single point with band energies (21 atoms, 54 k-points, bands at 36 k-points): 7 s on 16 vCPUs (AMD EPYC).", "r²SCAN single point with band energies (21 atoms, 54 k-points, bands at 7 k-points): 11 s on 4 vCPUs (AMD EPYC).", "Together these used 11 vCPU-minutes."]}}